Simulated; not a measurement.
{"formula": "C2H5CuO4P", "space_group": "P2_1/c", "property": "orbital make-up of the electronic states", "method": {"name": "r²SCAN+rVV10, with Löwdin's projections of the states", "program": "our DFT code", "known_error": "In our tests on 61 crystals, our DFT code and VASP agreed within 0.05 eV on a centre and 1 point on a share nine times in ten, but another choice of orbitals often changes a share by 10 to 60% of itself, and typically moves a centre by 0.1 eV, or by 0.3 for an early metal's d and 0.7 for a metal's p."}, "notes": ["Our DFT code projects the states on free atoms' orbitals, made orthogonal by Löwdin's method, and our own script averages over energy, so counts and shares are approximate.", "A shell's centre is the mean energy of the middle 80% of its filled states, over all its element's atoms, and its marks are the means around their 10% and 90% points. Its count includes its share of the bonds, so a formally empty shell has one too.", "What a shell has below the lowest energy that is counted, as in the 2s bands of N, O and F, is left out, so its count can be short.", "Energies are from the valence-band top, and states are counted down to −12 eV. A shell may have gaps between its marks, so its centre is a mean and needn't be a level. Weight in a distant band can pull a mark far out, and the centre too.", "The shares of the highest filled and the lowest empty state are means over any states that are degenerate with them. Those within 0.3 eV can differ, since a flatter band nearby can outweigh that state.", "The rest of the states lies in shells that aren't named, such as most elements' outer s, or in no orbital, as between the atoms. Most metals' empty p shells aren't projected on, so their neighbours' counts and shares take in part of that weight.", "The remaining notes are on the crystal's structure and ground state.", "r²SCAN binds monovalent Cu in oxides too weakly against divalent Cu and the metal, by about 0.1 eV for each Cu atom in our test against measurement. So it makes Cu₂O unstable against CuO and Cu, though the real one is stable.", "Without a U, the gap in r²SCAN+rVV10 of a compound with moments on an open d shell can be several times too narrow.", "r²SCAN+rVV10 can choose the wrong magnetic order, or give one to a crystal that really has none."], "caution": "The crystal's structure or ground state is in some doubt; see the notes after the results.", "values": {"filled_shells": {"Cu 3d": {"electrons_per_atom": 9.2, "centre_eV": -1.72, "lower_mark_eV": -4.4, "upper_mark_eV": -0.4}, "H 1s": {"electrons_per_atom": 0.6, "centre_eV": -6.0, "lower_mark_eV": -9.3, "upper_mark_eV": -2.7}, "C 2p": {"electrons_per_atom": 3.2, "centre_eV": -3.88, "lower_mark_eV": -8.0, "upper_mark_eV": -1.0}, "P 3p": {"electrons_per_atom": 1.3, "centre_eV": -5.7, "lower_mark_eV": -8.9, "upper_mark_eV": -2.6}, "O 2p": {"electrons_per_atom": 5.1, "centre_eV": -3.74, "lower_mark_eV": -7.4, "upper_mark_eV": -1.0}}, "shares_within_0.3_eV_of_the_valence_band_top_percent": {"Cu 3d": 52, "O 2p": 39, "C 2p": 4, "the rest": 4}, "shares_within_0.3_eV_of_the_conduction_band_bottom_percent": {"Cu 3d": 66, "O 2p": 25, "C 2p": 2, "P 3p": 1, "the rest": 6}, "shares_of_the_highest_filled_state_percent": {"Cu 3d": 52, "O 2p": 39, "C 2p": 4, "the rest": 4}, "shares_of_the_lowest_empty_state_percent": {"Cu 3d": 66, "O 2p": 23, "C 2p": 3, "P 3p": 1, "H 1s": 1, "the rest": 6}}, "structure": {"cell": {"a": 9.681, "b": 7.545, "c": 7.178, "beta": 95.34}, "sites": [["Cu", "4e", 0.0453, 0.1882, 0.0658], ["H", "4e", 0.1902, 0.562, 0.6501], ["H", "4e", 0.2015, 0.072, 0.3183], ["H", "4e", 0.3537, 0.677, 0.3721], ["H", "4e", 0.4155, 0.1453, 0.6305], ["H", "4e", 0.4588, 0.521, 0.7066], ["C", "4e", 0.3343, 0.5703, 0.271], ["C", "4e", 0.4359, 0.0376, 0.7296], ["P", "4e", 0.1603, 0.5491, 0.1686], ["O", "4e", 0.0651, 0.5064, 0.3223], ["O", "4e", 0.1252, 0.7268, 0.0713], ["O", "4e", 0.1551, 0.1043, 0.5272], ["O", "4e", 0.2118, 0.0626, 0.1819]], "relaxed_in": "r²SCAN+rVV10", "starting_structure": "a measured one from the Crystallography Open Database"}, "ground_state": {"method": "r²SCAN+rVV10", "program": "our DFT code", "energy_above_hull_meV_per_atom": 179, "magnetic_order": "antiferromagnetic", "kind_of_order_is_decided_in_this_method": false}, "notes_on_the_results": {"notes": ["The remaining notes are on the crystal's structure and ground state.", "The magnetic order is undecided, since the lowest states are too close to rank with confidence.", "The gap depends on the order: in r²SCAN+rVV10 and on the same k-points, another state, with a net moment of 0.5 μB per formula unit, has a gap that is 0.05 eV narrower."]}, "run_times": {"this_property": ["Our DFT code, r²SCAN+rVV10 single point with density of states (52 atoms, 48 k-points, 384-point k-mesh for the density of states, spin-polarised): 16 min on 16 vCPUs (AMD EPYC)."]}}